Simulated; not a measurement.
{"formula": "Ba3Sn2O7", "space_group": "I4/mmm", "property": "band gap", "method": {"name": "HSE06, without phonons or spin–orbit coupling, but for the values that name the coupling", "program": "dft", "known_error": "In our tests on 31 oxides and halides of Zn, Cd, Ga, In, Ge, Sn or Sb, HSE06's gap was nearly always narrower than the measured one, by 0.55 eV on average."}, "notes": ["HSE06's band edges were sought on its k-mesh, at points where the ground state's bands lie at or near their edges, and where its own levels pointed to a narrower gap. So a place that symmetry doesn't fix is usually taken from those bands, and is only rough.", "The change that spin–orbit coupling makes to the gap is from HSE06 made self-consistent with it.", "Coordinates of k are in the reciprocal axes of the conventional cell."], "values": {"band_gap_eV": 3.54, "gap_type": "indirect", "valence_top_at": "near k = (0.42, 0.01, 1)", "conduction_bottom_at": "Γ", "least_direct_gap_eV": 3.87, "least_direct_gap_at": "Γ", "band_gap_with_spin_orbit_eV": 3.54, "least_direct_gap_with_spin_orbit_eV": 3.81}, "structure": {"cell": {"a": 4.148, "c": 21.563}, "sites": [["Ba", "2a", 0, 0, 0], ["Ba", "4e", 0, 0, 0.1853], ["Sn", "4e", 0, 0, 0.4038], ["O", "2b", 0, 0, 0.5], ["O", "4e", 0, 0, 0.3083], ["O", "8g", 0, 0.5, 0.0952]], "relaxed_in": "r²SCAN", "starting_structure": "a calculated one from the Open Quantum Materials Database"}, "ground_state": {"method": "r²SCAN", "program": "dft", "energy_above_hull_meV_per_atom": 0, "band_gap_eV": 2.62, "band_gap_with_spin_orbit_eV": 2.62, "magnetic_order": "none"}, "run_times": {"this_property": ["HSE06 single point with band energies, 2 runs (12 atoms): 13 s (25 k-points, bands at 2 k-points) and 13 min (64 k-points, bands at 1 k-point) on 16 vCPUs.", "HSE06+SOC single point with band energies (12 atoms, 25 k-points, bands at 2 k-points): 63 s on 16 vCPUs (AMD EPYC).", "Together these used 3.8 vCPU-hours."]}}